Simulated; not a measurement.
{"formula": "CaTe", "space_group": "Fm-3m", "property": "the gap's shift by zero-point motion and by warming, and its slope", "method": {"name": "the gap with temperature, starting from the crystal as relaxed in r²SCAN+rVV10", "program": "VASP 6.6.1; our DFT code; the learned potential PET-OMAD; the learned potential PET-MAD", "settings": {"functional": "r2SCAN"}, "run_in": "r²SCAN", "by_quantity": ["band gap: r²SCAN+rVV10's gap plus its shift to 300 K, by r²SCAN's harmonic phonons, and in part a learned potential's expansion of a structure that it relaxed and DFT didn't", "slope of the gap with temperature, zero-point shift of the gap: r²SCAN's harmonic phonons, and in part a learned potential's expansion of a structure that it relaxed and DFT didn't"], "in_general": "Second-order perturbation theory (Allen, Heine and Cardona, non-adiabatic) shifts the ground state's band edges by PBEsol's or r²SCAN's harmonic phonons, corrected for long polar waves. Thermal expansion comes from a learned potential, which relaxes the crystal itself, and its effect from the ground state's method. Anharmonicity, spin–orbit coupling and excitons are omitted. PBE's zero-point shifts mostly lie within 25% of measured ones (Miglio and others, 2020), and slopes are usually too gentle. A run that names no functional takes r²SCAN where the tool allows that for the crystal, and otherwise PBEsol. In our tests on 15 crystals, r²SCAN's zero-point shifts were 40% over measured ones at the median. PBEsol's shifts are ABINIT's or Quantum ESPRESSO 7.5's, with our own pseudopotentials. r²SCAN's are VASP's, from displaced supercells. Our scripts join the sums and work out α, the expansion, supercells' force constants and, outside ABINIT, the longest waves."}, "caution": "Some of these results are doubtful; see the notes after them.", "structure": {"cell": {"a": 6.348}, "sites": [["Ca", "4a", 0, 0, 0], ["Te", "4b", 0.5, 0.5, 0.5]], "relaxed_in": "r²SCAN+rVV10", "starting_structure": "a measured one from the Crystallography Open Database"}, "values": {"zero-point_shift_of_the_gap_with_r²SCAN's_phonons_in_meV": -53, "shift_of_the_gap_at_300_K_from_the_static_crystal's_with_r²SCAN's_phonons_in_meV": -72, "change_of_the_gap_with_temperature_near_300_K_with_r²SCAN's_phonons_in_meV/K": -0.123, "change_of_the_gap_with_temperature_near_300_K_at_a_fixed_lattice_with_r²SCAN's_phonons_in_meV/K": -0.262, "zero-point_shift_of_the_gap_at_a_fixed_lattice_with_r²SCAN's_phonons_in_meV": -68, "shift_of_the_gap_at_300_K_at_a_fixed_lattice_with_r²SCAN's_phonons_in_meV": -119, "band_gap_at_300_K_with_r²SCAN's_phonons_in_eV": 1.81, "Fröhlich_coupling_α_of_the_more_strongly_coupled_carrier_with_r²SCAN's_phonons": 1.2}, "notes_on_the_results": {"notes": ["The gap with temperature, by the non-adiabatic theory of Allen, Heine and Cardona in VASP, with r²SCAN's electrons and harmonic phonons in the ground state's own cell. Between the ground state's band edges this calculation has a gap of 1.91 eV.", "At a fixed lattice, zero-point motion moves the valence edge (at Γ) by +35 meV and the conduction edge (at X) by −33, and so the gap by −68. At 300 K these are +70, −49 and −119 meV.", "For comparison, the long-range field of polar phonons alone would bind a hole by 34 meV (α = 1.2, with ⟨√m⟩² = 0.47 electron masses), and an electron by 31 meV (α = 1.1, with ⟨√m⟩² = 0.4 electron masses). That is Fröhlich's αħω, with ε∞ = 5.9, ε₀ = 11.3 and a mean polar phonon of 28 meV. The Born charges and ε∞ are by perturbation theory in our DFT code, with r²SCAN.", "The phonons' mean energy is 16 meV. The atoms' root mean square displacements along one axis at 0 and 300 K are, in pm: Ca 5.5 and 11.2; Te 4.1 and 10.4.", "The thermal expansion is by the quasi-harmonic approximation to first order, in the learned potential PET-OMAD, on a structure that the potential relaxed and DFT didn't. Put on the ground state's own cell, it changes the volume by +0.54% at 0 K and +1.73% at 300 K. In r²SCAN+rVV10 that moves the gap by +15 and +47 meV, with a slope of +0.139 meV/K near 300 K. A second learned potential, PET-MAD, gives its own expansion, likewise of a structure that it relaxed, by which the gap in r²SCAN+rVV10 moves by +12 and +37 meV, with a slope of +0.111 meV/K. Such potentials' expansions are typically 10 to 20% off measurement.", "In all, the gap lies −53 meV from the static crystal's at 0 K, and −72 meV at 300 K. Near 300 K it changes by −0.123 meV/K: −0.262 by vibrations and +0.139 by expansion. With r²SCAN+rVV10's static gap of 1.88 eV, that leaves 1.81 eV at 300 K.", "The phonons were calculated in one supercell, of 54 atoms and with one wave vector for its electrons, and interpolated to a mesh of 28×28×28, with a correction for longer polar waves. Halving that mesh moves the shifts at 0 and 300 K by 11 and 1 meV, and the slope by 0.06 meV/K. The sum's broadening, of 20 meV, makes the polar phonons' part of the slope a tenth or two too steep. Spin–orbit coupling is left out, which with Te can change an edge and its shift."], "on_the_method": {"caveats": ["A second learned potential, PET-MAD, gives its own expansion, likewise of a structure that it relaxed, by which the gap in r²SCAN+rVV10 moves by +12 and +37 meV, with a slope of +0.111 meV/K. Such potentials' expansions are typically 10 to 20% off measurement."]}}, "run_times": {"this_calculation": ["Our DFT code, r²SCAN single point (2 atoms, 5×5×5 k-mesh): 2 s on 4 vCPUs (AMD EPYC).", "Our DFT code, r²SCAN DFPT permittivity and Born charges with their ground state (2 atoms, 5×5×5 k-mesh, 6×6×6 k-mesh for the field's response in a reduced basis): 17 s on 4 vCPUs (AMD EPYC).", "The learned potential PET-OMAD, relaxation, and quasi-harmonic phonons in supercells (2-atom unit cell): 35 s on 4 vCPUs (AMD EPYC).", "Our DFT code, r²SCAN+rVV10 single point, 7 runs (2 atoms, 9×9×9 k-mesh): 5 to 6 s each on 4 vCPUs (AMD EPYC), summing to 40 s.", "Our DFT code, r²SCAN+rVV10 single point with band energies, 7 runs (2 atoms, 5×5×5 k-mesh, bands at 33 k-points): 6 to 7 s each on 4 vCPUs (AMD EPYC), summing to 47 s.", "The learned potential PET-MAD, relaxation, and quasi-harmonic phonons in supercells (2-atom unit cell): 42 s on 4 vCPUs (AMD EPYC)."]}}